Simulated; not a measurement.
{"formula": "Tl3PbCd2F9", "space_group": "P-3m1", "property": "spin–orbit splittings at the band edges", "method": {"name": "r²SCAN with spin–orbit coupling", "program": "dft", "known_error": "In our tests on 11 semiconductors with no atom heavier than tellurium, r²SCAN's split-off energies were typically 5% under the measured ones (in Carrier and Wei, arXiv:cond-mat/0403409), while its gaps are usually too narrow, and its spin splittings have had only one test against measurement (Sakano et al., arXiv:1205.3005)."}, "notes": ["The bands, and so the gap, were made self-consistent with spin–orbit coupling, with no atom moved.", "The crystal has an inversion, which with time reversal keeps every level twofold, so no band's spins are split.", "Coordinates of k are in the reciprocal axes of the conventional cell.", "The remaining notes are on the crystal's structure and ground state.", "Without spin–orbit coupling, the gap in r²SCAN of a halide of Tl or Pb is typically about 10% too narrow.", "With spin–orbit coupling a gap in r²SCAN is usually too narrow, so it needn't be nearer the real one than the gap without."], "structure": {"cell": {"a": 6.296, "c": 8.206}, "sites": [["Tl", "1a", 0, 0, 0], ["Tl", "2d", "1/3", "2/3", 0.2665], ["Pb", "1b", 0, 0, 0.5], ["Cd", "2d", "1/3", "2/3", 0.8359], ["F", "3e", 0.5, 0, 0], ["F", "6i", 0.1629, 0.8371, 0.6989]], "relaxed_in": "r²SCAN", "starting_structure": "a calculated one from the Alexandria database"}, "values": {"r²SCAN_gap_without_the_coupling_eV": 3.53, "r²SCAN_gap_with_the_coupling_eV": 3.32, "valence_top_at": "H", "conduction_bottom_at": "near k = (0.36, 0.28, 0.5)", "valence_spin_splitting_meV": 0, "valence_spin_splitting_coefficient_α_eV_Å": 0, "conduction_spin_splitting_meV": 0, "conduction_spin_splitting_coefficient_α_eV_Å": 0}, "ground_state": {"method": "r²SCAN", "program": "dft", "energy_above_hull_meV_per_atom": 40, "magnetic_order": "none"}, "notes_on_the_results": {"notes": ["Without the coupling, neither edge is a threefold level that lies clear of the other bands, so no split-off energy is given."]}, "run_times": {"this_property": ["r²SCAN+SOC single point with band energies (15 atoms, 36 k-points, with a search for the band edges over many further k-points): 16 s on 16 vCPUs (Intel Xeon)."]}}